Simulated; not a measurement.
{"formula": "WCo10B3", "space_group": "Fm-3m", "property": "orbital make-up of the electronic states", "method": {"name": "r²SCAN, with Löwdin's projections of the states", "program": "our DFT code", "known_error": "In our tests on 61 crystals, our DFT code and VASP agreed within 0.05 eV on a centre and 1 point on a share nine times in ten, but another choice of orbitals often changes a share by 10 to 60% of itself, and typically moves a centre by 0.1 eV, or by 0.3 for an early metal's d and 0.7 for a metal's p."}, "notes": ["Our DFT code projects the states on free atoms' orbitals, made orthogonal by Löwdin's method, and our own script averages over energy, so counts and shares are approximate.", "A shell's centre is the mean energy of the middle 80% of its filled states, over all its element's atoms, and its marks are the means around their 10% and 90% points. Its count includes its share of the bonds, so a formally empty shell has one too.", "Energies are from the Fermi level, and states are counted down to −12 eV, or −17 for W 5d and B 2p. A shell may have gaps between its marks, so its centre is a mean and needn't be a level. Weight in a distant band can pull a mark far out, and the centre too.", "Densities of states are of both spins, and are converged to about 5%, except beside narrow peaks and in dips. Those at the Fermi level are averaged over about 0.1 eV, so beside a steep edge they take in its tail.", "The rest of the states lies in shells that aren't named, such as most elements' outer s, or in no orbital, as between the atoms. Most metals' empty p shells aren't projected on, so their neighbours' counts and shares take in part of that weight.", "These states are calculated without spin–orbit coupling, which would split W 5d.", "The remaining notes are on the crystal's structure and ground state.", "r²SCAN puts the magnetic metals Cr, Fe and Co too low in energy beside many of their compounds, so one that has been made can seem unstable, most of all where that element is among its competing phases.", "r²SCAN can give a metal moments that are too large, or that the real one lacks, and can choose the wrong order."], "values": {"filled_shells": {"W 5d": {"electrons_per_atom": 5.0, "centre_eV": -3.55, "lower_mark_eV": -5.6, "upper_mark_eV": -1.1}, "Co 3d": {"electrons_per_atom": 7.8, "centre_eV": -2.59, "lower_mark_eV": -4.9, "upper_mark_eV": -0.7}, "B 2p": {"electrons_per_atom": 2.9, "centre_eV": -4.64, "lower_mark_eV": -6.8, "upper_mark_eV": -2.0}}, "states_at_the_fermi_level_per_eV_per_atom": 0.53, "mean_states_per_eV_per_atom_in_ranges_from_the_fermi_level": {"−1.5 to 0 eV": 1.05, "−0.3 to 0 eV": 0.44, "0 to 0.3 eV": 0.72, "0 to 1.5 eV": 0.78}, "shares_at_the_fermi_level_percent": {"Co 3d": 85, "W 5d": 4, "B 2p": 4, "the rest": 7}, "states_at_the_fermi_level_per_eV_per_atom_of_its_element": {"W 5d": 0.3, "Co 3d": 0.63, "B 2p": 0.088}}, "structure": {"cell": {"a": 10.36}, "sites": [["W", "8c", 0.25, 0.25, 0.25], ["Co", "32f", 0.3823, 0.3823, 0.3823], ["Co", "48h", 0, 0.1707, 0.1707], ["B", "24e", 0.2741, 0, 0]], "relaxed_in": "r²SCAN", "starting_structure": "a calculated one from the Alexandria database"}, "ground_state": {"method": "r²SCAN", "program": "our DFT code", "energy_above_hull_meV_per_atom": 57, "magnetic_order": "ferromagnetic"}, "notes_on_the_results": {"notes": ["Within 1.5 eV of the Fermi level the density of states, per eV and atom and averaged over about 0.1 eV, is highest (1.62) at the lower end of that range. Within 1.5 eV of the Fermi level it is lowest (0.35) at +0.40 eV."]}, "run_times": {"this_property": ["Our DFT code, r²SCAN single point with density of states (28 atoms, 6×6×6 k-mesh, 11×11×11 k-mesh for the density of states, spin-polarised): 95 s on 16 vCPUs (Intel Xeon)."]}}